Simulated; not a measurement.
{"property": "binding of a point defect to a dislocation", "host": "Ge", "host_structure": "diamond-cubic", "dislocation": "Lomer edge dislocation", "burgers_vector": "1/2⟨110⟩, 4.02 Å long", "line": "⟨110⟩", "glide_plane": "{001}", "form": "5/7 ring (rings as seen along the line)", "defect": "interstitial H", "series": ["Interstitials at the Lomer edge dislocation in Ge, by defect", "Interstitial H at the dislocations of Ge, by dislocation", "Interstitial H at the Lomer edge dislocation in diamond-cubic elements, by host"], "definition": "The defect's energy in the perfect crystal less that at its best place found at the core, each over the same cell without it, so that a positive value means attraction. The defect is defined by the atoms added and removed, and may take any shape. The main value has the Fermi level 12% of the way up each method's own gap, which is about as near to the middle as the clean cores stay neutral in HSE06, and on each side the charge that HSE06 makes stable there, among those found. The cores' own bands keep their filling.", "cell": "A periodic cell of 560 atoms, 16.1 Å long along the line, has two straight dislocations of opposite sign. Each lies 20 Å from the nearest other, and the cell was strained to cancel its mean stress, except along the line. One dislocation takes the defect.", "method": "Plane-wave PAW DFT in our DFT code, at 0 K, with no vibrations or spin–orbit coupling. Every run has a cutoff of 330 eV (the middle of its fade, and below the program's default for many elements), with our DFT code's larger frozen core for Ge, and Gaussian smearing of 0.01 eV. r²SCAN relaxed the structures, at its own lattice. The values in HSE06 and a dielectric-dependent r²SCAN hybrid (5.6% exact exchange, which is 1/ε∞ in r²SCAN) are single points on those. Each supercell's energy follows our DFT code's search for lower electronic states, magnetic ones included. The reference is a perfect supercell of 576 atoms with the same length along the line. Forces are under 0.02 eV/Å, at the k-point (¼, ¼, ¼). Charged cells have Kumagai and Oba's correction, with r²SCAN's static permittivity (a mean of 17.7), and the two cells are aligned by the potential at the atoms farthest from the cores. A charge counts only where our own test finds its carriers bound to the defect, and not spread through the cell or along a core. A carrier that only a hybrid's own relaxation would trap is missed.", "search": "At the core the learned potential PET-MAD made 96 relaxations, from unlike hollows and other places and from random leaps. At each charge of the main search another learned potential relaxed 76 starts. DFT relaxed 11 structures: the lowest of those, and at other charges its own lowest. The perfect crystal was searched likewise, with 7 in DFT.", "known_errors": "This kind of calculation missed its small check against measurements. In Si, r²SCAN binds neutral O 44% and neutral B 90% more strongly than measured, and neutral Au 53% more weakly, though measurements average over sites. A weaker check of sites, mostly against images of nitride alloys, passed with 9 of 10: in eight cases in GaN, AlN and diamond (four from one experiment) r²SCAN puts the solute on the observed side of the core, as its size alone would, and in GaN it picks the dislocation that gathers more Al, but not the one that gathers more Mg. Binding energies in other hosts, and the charge levels, are unchecked. In 15 repeats, a cell with 1.8 times the atoms changed r²SCAN's binding by 0.025 eV (3%) on average, and by up to 0.08 eV (20%) for a charged dopant in GaAs. In 5, a longer line changed it by 0.016 eV (1%) on average. In 29 random cases, two searches from different seeds, one twice as wide and neither with exchanges of atoms, gave main values within 0.05 eV in 25. For a vacancy and an interstitial in SiC they differed by 0.6 and 0.7 eV (19 and 66%). In 6 cases the energy at some charge differed by over 0.1 eV, so the other charges and the levels are less sure. On 67 bindings in 14 semiconductors, r²SCAN in VASP differed by 0.024 eV (2%) on average, and at most by 0.18 eV (43%), for Cu in InP. That leaves out five in which VASP ended in another spin state, and those in which it gave no value. In 58 tests of r²SCAN, PBEsol and RPBE on small cells, these settings gave forces within 0.5% of those at 600 eV with the default cores.", "doubts": ["Some of these results are doubtful; see the notes after them."], "charge": {"at_the_core": 0, "in_the_perfect_crystal": 1}, "binding_energy_eV": {"r²SCAN": 0.71, "HSE06": 0.55, "dielectric-dependent r²SCAN hybrid": 0.65}, "agreement": "All find attraction. They span 0.16 eV, or 25% of their mean size.", "second_code": {"about": "r²SCAN single points on the same structures and k-points, in VASP at 520 eV with its own PAW files and from the same starting moments, with the charge +1 on both sides.", "binding_eV": {"VASP": 0.53, "our DFT code": 0.51}}, "by_charge": {"+3": {"r²SCAN at the core": "leaves holes in a band", "r²SCAN in the perfect crystal": "not calculated"}, "+1": {"r²SCAN at the core": "2 Ge at 1.76 Å, 0.0 μB, and metastable, as freeing carriers to a band gains 0.17 eV", "r²SCAN in the perfect crystal": "2 Ge at 1.66 Å, 0.0 μB"}, "0": {"r²SCAN at the core": "2 Ge at 1.76–1.80 Å, 1.0 μB", "r²SCAN in the perfect crystal": "2 Ge at 1.67 Å, 1.0 μB, and metastable, as freeing carriers to a band gains 0.10 eV"}, "−1": {"r²SCAN at the core": "1 Ge at 1.59 Å, 0.0 μB, but not stable while the clean core is neutral, so the core itself may hold these carriers", "r²SCAN in the perfect crystal": "1 Ge at 1.66 Å, 0.0 μB"}, "−3": {"r²SCAN at the core": "leaves electrons in a band", "r²SCAN in the perfect crystal": "leaves electrons in a band"}}, "charge_levels": {"about": "Transitions between the charges that count, in eV above the perfect crystal's valence edge, so with no shallow, hydrogen-like ones. HSE06 has only the charges that r²SCAN makes stable in or near its gap, at the core or in the crystal. The core's are given only within the window in which the clean core stays neutral, as judged by the clean array's bands and by opening a bond to trap two carriers.", "HSE06": {"crystal's_gap": 0.77, "in_the_perfect_crystal": {"+1/−1": 0.47}, "window": [0.05, 0.14], "at_the_core": "none found", "binding_eV_with_the_Fermi_level_at_the_window's_ends": [0.51, 0.6]}}, "by_place": {"about": "r²SCAN's binding at each unlike place that it relaxed, with the charge +1 there and in the perfect crystal. It leaves out 1 where the defect didn't hold that charge or the other dislocation changed, which may be lower. ", "columns": ["x from the core's middle (Å)", "y", "the clean site's volume (% over the crystal's)", "nearest atoms", "binding (eV)"], "rows": [[-3.9, 0.4, 6.1, "2 Ge at 1.76 Å", 0.51], [-5.4, -2.3, 4.6, "2 Ge at 1.74–1.76 Å", 0.42], [0.0, -3.7, 14.0, "2 Ge at 1.69–1.70 Å", 0.2]]}, "structures_in_r²SCAN": {"about": "Of the main states. Atoms are given in Å from the guest, with z along the line, and at the core y normal to {001}. The crystal's nearest neighbours are 2.46 Å apart. An interstitial's clean site is the six nearest atoms of the clean cell. A Löwdin charge depends on its basis, and suits only a comparison of the two places.", "clean_core": {"period_ang": 4.02, "in_8.03_ang_of_line": {"rings_of_3_4_5_or_7_atoms": {"5": 4, "7": 4}, "atoms_without_their_four_usual_neighbours": {}}, "shortest_and_longest_bonds_ang": {"Ge–Ge": [2.37, 2.69]}, "least_and_greatest_bond_angle_deg": [97, 129]}, "at_the_core": {"ang_from_the_core's_middle": 2.4, "side": "away from the extra half-plane (stretched)", "clean_site's_Voronoi_volume_percent_over_the_crystal's": 10.9, "electron's_potential_energy_at_the_clean_site_over_the_far_atoms'_eV": -0.17, "nearest_atoms": "2 Ge at 1.76–1.80 Å", "host_atoms_that_moved_over_0.3_bonds": 0, "Lowdin_charge_e": -0.04, "moment_added_to_the_cell_muB": 1.0, "guest's_Hirshfeld_moment_muB": 0.02, "atoms": ["H 0.00 0.00 0.00", "Ge 1.63 0.67 0.00", "Ge -1.52 -0.96 0.00", "Ge 1.77 1.97 2.06", "Ge 1.77 1.97 -2.06", "Ge -1.22 -2.38 -2.03", "Ge -1.22 -2.38 2.03", "Ge 3.35 -1.05 0.00", "Ge -3.68 0.45 0.01", "Ge 1.26 0.48 4.00", "Ge 1.26 0.48 -4.00", "Ge -1.15 -0.79 -4.00", "Ge -1.15 -0.79 4.00", "Ge 0.13 3.75 -2.00", "Ge 0.13 3.75 2.00"]}, "in_the_perfect_crystal": {"nearest_atoms": "2 Ge at 1.66 Å", "host_atoms_that_moved_over_0.3_bonds": 0, "Lowdin_charge_e": -0.07, "moment_added_to_the_cell_muB": 0.0, "charge_correction_eV": 0.04, "atoms": ["H 0.00 0.00 0.00", "Ge 0.00 -1.66 0.01", "Ge 0.00 1.66 0.01", "Ge 1.20 -2.11 -2.07", "Ge -1.20 2.12 -2.07", "Ge 2.40 2.11 0.01", "Ge -2.40 -2.11 0.00", "Ge 1.20 -2.11 2.08", "Ge -1.20 2.11 2.08", "Ge -0.01 -1.23 -4.02", "Ge 0.01 1.23 -4.02", "Ge 3.49 -1.23 -2.00", "Ge 3.48 1.23 -2.02", "Ge -3.49 1.23 -2.00", "Ge -3.48 -1.23 -2.02", "Ge 3.49 -1.23 2.01", "Ge 3.48 1.23 2.03", "Ge -3.50 1.23 2.01", "Ge -3.48 -1.23 2.03", "Ge -0.01 -1.23 4.03", "Ge 0.01 1.23 4.03"]}}, "notes_on_the_results": {"doubts": ["In r²SCAN the clean cell would itself take up charge at that Fermi level, so the neutral line isn't the true reference there.", "Our DFT code warned of gap_may_close in HSE06 and the dielectric-dependent r²SCAN hybrid.", "So whatever happens over about 5 Å from a core may owe more to the cell than to a lone dislocation."]}, "run_times": ["r²SCAN relaxation of the host alone in the dipole's cell, with a search for lower electronic states, in our DFT code (560 atoms): 370 s on 32 vCPUs (AMD EPYC).", "a search of a defect's sites and shapes, with the learned potential PET-MAD, 2 runs (560 to 576 atoms): 239 to 316 s each on 16 vCPUs (AMD EPYC, Intel Xeon).", "r²SCAN relaxation of the defect in the dipole's cell, with a search for lower electronic states, in our DFT code, 10 runs (561 atoms): 414 to 3,703 s each on 32 vCPUs (AMD EPYC, Intel Xeon).", "relaxations with a learned potential, and not DFT, 10 runs (561 to 577 atoms): 11 to 19 s each on one shared H100.", "r²SCAN relaxation of the defect in the dipole's cell, with a search for lower electronic states, in our DFT code (561 atoms): 75 s on one H100.", "r²SCAN relaxation of the host after the guest has left, in the dipole's cell, with a search for lower electronic states, in our DFT code (560 atoms): 30 s on one H100.", "HSE06 single point of the defect in the dipole's cell, with a search for lower electronic states, in our DFT code, 3 runs (561 atoms): 50 to 51 s each on one H100.", "HSE06 single point of the host alone in the dipole's cell, with a search for lower electronic states, in our DFT code (560 atoms): 45 s on one H200.", "r²SCAN relaxation of carriers that the clean core traps, in the dipole's cell, with a search for lower electronic states, in our DFT code, 2 runs (560 atoms): 383 to 656 s each on 32 vCPUs (AMD EPYC).", "dielectric-dependent r²SCAN hybrid single point of the defect in the dipole's cell, with a search for lower electronic states, in our DFT code (561 atoms): 62 s on one H100.", "dielectric-dependent r²SCAN hybrid single point of the host alone in the dipole's cell, with a search for lower electronic states, in our DFT code (560 atoms): 55 s on one H200.", "r²SCAN relaxation of the host alone in the perfect supercell, with a search for lower electronic states, in our DFT code (576 atoms): 359 s on 32 vCPUs (AMD EPYC).", "r²SCAN relaxation of the defect in the perfect supercell, with a search for lower electronic states, in our DFT code, 7 runs (577 atoms): 368 to 1,236 s each on 32 vCPUs (AMD EPYC).", "HSE06 single point of the defect in the perfect supercell, with a search for lower electronic states, in our DFT code, 2 runs (577 atoms): 48 s each on one H200.", "HSE06 single point of the host alone in the perfect supercell, with a search for lower electronic states, in our DFT code (576 atoms): 46 s on one H200.", "dielectric-dependent r²SCAN hybrid single point of the defect in the perfect supercell, with a search for lower electronic states, in our DFT code (577 atoms): 63 s on one H200.", "dielectric-dependent r²SCAN hybrid single point of the host alone in the perfect supercell, with a search for lower electronic states, in our DFT code (576 atoms): 62 s on one H200."]}